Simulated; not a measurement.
{"formula": "NaBC4O8", "space_group": "Cmcm", "property": "band gap", "method": {"name": "HSE06, without phonons or spin–orbit coupling, but for the values that name the coupling", "program": "dft"}, "notes": ["HSE06's band edges were sought on its k-mesh, at points where the ground state's bands lie at or near their edges, and where its own levels pointed to a narrower gap. So a place that symmetry doesn't fix is usually taken from those bands, and is only rough.", "Coordinates of k are in the reciprocal axes of the conventional cell."], "structure": {"cell": {"a": 8.075, "b": 10.301, "c": 7.795}, "sites": [["Na", "4c", 0, 0.068, 0.25], ["B", "4c", 0, 0.5671, 0.25], ["C", "8f", 0, 0.2247, 0.652], ["C", "8g", 0.0948, 0.3587, 0.25], ["O", "8f", 0, 0.1288, 0.5632], ["O", "8f", 0, 0.3465, 0.5997], ["O", "8g", 0.1458, 0.48, 0.25], ["O", "8g", 0.1793, 0.2621, 0.25]], "relaxed_in": "r²SCAN", "starting_structure": "a measured one from the Crystallography Open Database"}, "values": {"band_gap_eV": 5.41, "gap_type": "indirect", "valence_top_at": "near k = (0, 0.4, 0)", "conduction_bottom_at": "near k = (0, 0, 0.42)", "least_direct_gap_eV": 5.46, "least_direct_gap_at": "near k = (0, 0, 0.3)", "band_gap_with_spin_orbit_eV": 5.41}, "ground_state": {"method": "r²SCAN", "program": "dft", "energy_above_hull_meV_per_atom": 82, "band_gap_eV": 4.04, "magnetic_order": "none"}, "notes_on_the_results": {"notes": ["Spin–orbit coupling doesn't change the gap in r²SCAN on this structure, and so is taken not to change HSE06's."], "on_the_method": {"known_error": "In our tests on crystals other than halides to which it gave 4 to 6 eV, HSE06 missed 14 measured band gaps by 0.4 eV on average, nearly always too narrow, and 28 edges of absorption by as much, either way."}}, "run_times": {"this_property": ["HSE06 single point with band energies (28 atoms, 3×3×3 k-mesh, bands at 10 k-points): 24 s on 16 vCPUs (AMD EPYC).", "r²SCAN+SOC single point with band energies (28 atoms, 32 k-points, with a search for the band edges over many further k-points): 13 s on 16 vCPUs (AMD EPYC).", "Together these used 9.9 vCPU-minutes.", "Of these, the runs added for a study of the band edges with spin–orbit coupling (methods run: r²SCAN+SOC) used 3.5 vCPU-minutes.", "A calculation may also rest on runs that weren't added for it."]}}